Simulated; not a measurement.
{"formula": "Tl2ScInF6", "space_group": "R-3", "property": "relaxed structure and formation energy", "method": {"name": "r²SCAN", "program": "our DFT code", "known_error": "On oxides and halides in our tests, it missed measured formation enthalpies by 0.07 eV per atom and volumes by 1% on average. Its competing phases and elements may have used any of our builds. Put on one zero, their energies agreed within 0.13 meV per atom in nine of ten, but about one magnetic run in fifty ended in another state."}, "notes": ["A learned potential took the relaxation's first steps, and DFT finished it. No distortion of lower symmetry was looked for, except any that an order of spins or orbitals brings, so the crystal may be unstable against one.", "The values with spin–orbit coupling rest on a further run, with no atom moved. All the others leave it out. In our tests on six compounds, our DFT code and VASP differed by 0.01 eV per atom on average in the coupling's effect on the formation energy.", "The hull is built from a list of measured and predicted phases of these elements, in the same method. Most of those were relaxed by a learned potential and then loosely by DFT, which in a few left the potential's cell as it was.", "In our tests the cohesive energies of 22 transition metals missed by 0.4 eV per atom on average, and a compound carries its elements' errors in proportion.", "Without spin–orbit coupling, which lowers free atoms of Tl, Pb, Bi and Po, the cohesive energy is too high.", "Our list of phases has no other structure of this formula, so none was compared.", "The gap of a halide in r²SCAN is typically 25 to 35% too narrow, by our tests.", "With spin–orbit coupling a gap in r²SCAN is usually too narrow, so it needn't be nearer the real one than the gap without."], "values": {"formation_energy_eV_per_atom": -2.823, "energy_above_hull_meV_per_atom": 53, "cohesive_energy_eV_per_atom": 4.41, "band_gap_eV": 2.88, "gap_is_direct": false, "least_direct_gap_eV": 3.46, "density_g_per_cm3": 6.12, "volume_Å3_per_atom": 18.51, "magnetic_order": "none", "formation_energy_with_spin_orbit_eV_per_atom": -2.782, "band_gap_with_spin_orbit_eV": 2.7, "least_direct_gap_with_spin_orbit_eV": 3.28, "dimensions_of_bonding": 3, "is_polar": false, "nearest_neighbours_Å": {"Sc–F": 2.02, "In–F": 2.68, "Tl–F": 2.78}, "neighbours": {"Tl": "6 F (3 at 2.78 and 3 at 2.87 Å) [3 more F at 3.43 Å]", "Sc": "6 F at 2.02 Å [ScF₆ octahedron]", "In": "6 F at 2.68 Å [InF₆ octahedron, angles 79 to 101°]", "F": "1 Sc at 2.02 Å, 1 In at 2.68 Å and 2 Tl at 2.78 and 2.87 Å"}, "shortest_distances_of_other_pairs_Å": {"Tl–Sc": 3.57, "Tl–In": 3.68}, "lowest_mixture_of_other_formulas": [{"formula": "TlScF4", "space_group": "C2/c", "share_of_atoms": 0.6, "formation_energy_eV_per_atom": -3.505, "structure_is_from": "Alexandria"}, {"formula": "TlInF3", "space_group": "I4/mmm", "share_of_atoms": 0.333, "formation_energy_eV_per_atom": -2.316, "structure_is_by_analogy": true}, {"formula": "TlIn4", "space_group": "C2/m", "share_of_atoms": 0.042, "formation_energy_eV_per_atom": -0.016, "structure_is_by_analogy": true}, {"formula": "Tl", "share_of_atoms": 0.025}], "energy_above_that_mixture_meV_per_atom": 53}, "structure": {"cell": {"a": 6.652, "c": 14.488}, "sites": [["Tl", "6c", 0, 0, 0.2462], ["Sc", "3a", 0, 0, 0], ["In", "3b", 0, 0, 0.5], ["F", "18f", 0.0463, 0.2646, 0.0829]], "relaxed_in": "r²SCAN", "before_relaxation": {"source": "a calculated one from the Alexandria database", "space_group": "R-3", "cell": {"a": 6.712, "c": 15.068}, "sites": [["Tl", "6c", 0, 0, 0.2433], ["Sc", "3a", 0, 0, 0], ["In", "3b", 0, 0, 0.5], ["F", "18f", 0.0487, 0.2673, 0.08]]}}, "notes_on_the_results": {"notes": ["Through its 6 F, Tl shares a face with 1 Sc, edges with 3 Tl and 3 In, and corners with 3 Sc. Through its 6 F, Sc shares faces with 2 Tl, and corners with 6 Tl and 6 In. Through its 6 F, In shares edges with 6 Tl, and corners with 6 Sc.", "The formation energy is relative to hcp Tl, hcp Sc (ferromagnetic in r²SCAN, unlike the real metal; the moments lower that metal by about 40 meV per Sc atom), tetragonal In and F₂ molecules.", "No moments survive from a start with parallel spins.", "The band gap is indirect, from Γ to a point near k = (0.75, −0.53, 0.44). The least direct gap lies at a point near k = (0.68, −0.45, 0.39). Here k is in the reciprocal axes of the conventional cell."]}, "run_times": {"relaxation_and_ground_state": ["The learned potential PET-MAD, first guess at the structure, which DFT may not use (10 atoms): 19 s on 4 vCPUs (AMD EPYC).", "Our DFT code, r²SCAN single point, 2 runs (10 atoms): 6 s (50 k-points) and 14 s (4×4×4 k-mesh, spin-polarised) on 4 vCPUs (Intel Xeon).", "Our DFT code, r²SCAN relaxation (10 atoms, 4×4×4 k-mesh, 6 steps): 19 s on 4 vCPUs (Intel Xeon).", "Our DFT code, r²SCAN relaxation (10 atoms, 6×6×6 k-mesh, 2 steps): 8 s on 16 vCPUs (Intel Xeon).", "Our DFT code, r²SCAN single point with band energies, 3 runs (10 atoms, 4×4×4 k-mesh): from 9 s (bands at 30 k-points) to 15 s (bands at 33 k-points) on 4 vCPUs (Intel Xeon), summing to 37 s.", "Our DFT code, r²SCAN+SOC single point with band energies, 2 runs (10 atoms, 50 k-points): 7 s (bands at 12 k-points) and 7 s (with a search for the band edges over many further k-points) on 16 vCPUs (Intel Xeon).", "Together these used 12 vCPU-minutes."]}}